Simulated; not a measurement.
{"molecule": "WF5(OiPr)", "what": "The cross section and rate for the ionisation of pentafluoro(isopropoxo)tungsten by electrons, with its polarisability, in the gas", "formula": "C3H7F5OW", "ligands": {"OiPr": "isopropoxo"}, "about": "Each species is calculated as one molecule in vacuum, in its lowest form found. Molecules are chosen to fill series, and some have never been made.", "series": ["The ions of WF5X, in the gas"], "method": {"structure": "The lowest form found of the neutral, a singlet, from starts that the learned potential OrbMol-v2 proposed. It was relaxed in ωB97X-D3(BJ), in PySCF.", "cross_section": "The binary-encounter-Bethe (BEB) model of Kim and Rudd (Phys. Rev. A 50, 3954), a formula with no fitted constant, on the binding and kinetic energies of Hartree–Fock orbitals from PySCF 2.15.1. Those are in def2-TZVP. The level with the largest share (91%) of the orbital that ωB97X-D3(BJ)'s ion lacks is moved to ωB97M-V's vertical ionisation energy, as is any that lies above that, and the others keep Hartree–Fock's energies, which are often too deep. The rates depend strongly on those levels, so they're rougher than the peak. It's the total over all the ions that a collision gives, but leaves out excitation followed by autoionisation. Orbitals of like energies are listed together. Atoms beyond Ne have that basis uncontracted, and SBKJC core potentials, after Huo and Kim (Chem. Phys. Lett. 319, 576). Ionisation from those cores is left out.", "on_G₀W₀'s_levels": "The same sum, on ωB97X-D3(BJ)'s orbitals in that basis, with their binding energies from PySCF's G₀W₀ (density-fitted, by analytic continuation), and with no level moved. Each estimates a band of the photoelectron spectrum, without spin–orbit coupling, though beyond about 20 eV a real band often breaks up into satellites. Levels that DFT puts deeper than 40 eV only keep DFT's energies, and are marked so. A level's make-up is Löwdin's, in the free atoms' orbitals.", "dipole_and_polarisability": "ωB97M-V without its VV10 term, in PySCF, with all electrons in x2c-TZVPPall and diffuse functions. The polarisability is the electronic part alone, from the dipole in small static fields."}, "checks_against_measurements": ["On 1 measured peak cross section of a transition metal's compound, BEB on Hartree–Fock's levels is off by 0.30 Å² (2.0%), but that is too few to judge. BEB on G₀W₀'s levels is off by 9.7%.", "The rates, and the cross sections away from the peak, aren't checked.", "On 23 measured first photoelectron bands of transition metals' compounds (mostly closed shells), G₀W₀ is off by a mean of 0.25 eV (2.6%) and at most 0.7 eV, which passes the limit of 5% that was set beforehand. Their deeper levels aren't checked.", "On 16 measured polarisabilities (of hydrides, halides, three metallocenes and OsO4), ωB97M-V is off by a mean of 0.31 Å³ (3.6%), which passes the limit of 6% that was set beforehand, as do its trends. It had no case like this one, so this counts as unchecked."], "vertical_ionisation_energy_eV": {"ωB97M-V": 11.97, "PBE0-D3(BJ)": 11.73, "r²SCAN-D4": 11.41, "B2GP-PLYP-D3(BJ)": 12.1}, "Hartree–Fock_orbitals_[binding_eV,kinetic_eV,electrons]": [[13.7, 41.9, 2, "moved to the ionisation energy"], [13.8, 46.4, 2, "moved to the ionisation energy"], [15.1, 36.2, 2], [15.6, 39.2, 2], [15.7, 28.8, 2], [15.9, 48.4, 2], [17.3, 81.2, 4], [17.3, 89.7, 2], [17.8, 62.1, 4], [18.0, 82.9, 6], [18.2, 71.2, 2], [18.7, 78.8, 4], [19.1, 70.9, 2], [20.3, 66.6, 6], [20.6, 66.2, 2], [21.2, 63.2, 2], [21.6, 77.4, 2], [23.6, 46.4, 2], [26.5, 35.4, 2], [29.6, 41.7, 2], [38.4, 73.8, 2], [42.8, 107.6, 6], [43.9, 103.3, 4], [61.0, 50.7, 6], [101.6, 37.2, 2], [307.0, 435.9, 6], [561.8, 794.4, 2], [716.1, 1013.4, 10]], "BEB_cross_section_Å²": {"12 eV": 0.00441, "15 eV": 0.438, "20 eV": 2.28, "30 eV": 7.39, "50 eV": 12.9, "70 eV": 15.1, "100 eV": 16.0, "200 eV": 14.3, "500 eV": 9.23, "1000 eV": 5.82}, "its_peak": {"eV": 105, "Å²": 16.0}, "BEB_rate_coefficient_for_Maxwellian_electrons_m³_per_s": {"kT = 2 eV": {"value": 7.3e-17, "with_the_methods'_highest_and_lowest_ionisation_energies": [6.9e-17, 9.6e-17]}, "kT = 3 eV": {"value": 9.3e-16, "with_the_methods'_highest_and_lowest_ionisation_energies": [9e-16, 1.1e-15]}, "kT = 5 eV": {"value": 9.3e-15, "with_the_methods'_highest_and_lowest_ionisation_energies": [9.1e-15, 1e-14]}, "kT = 10 eV": {"value": 7e-14, "with_the_methods'_highest_and_lowest_ionisation_energies": [7e-14, 7.3e-14]}}, "on_G₀W₀'s_levels": {"G₀W₀_levels_[binding_eV,kinetic_eV,electrons,make-up]": [[12.5, 53.6, 4, "35% C 2p, 33% O 2p"], [14.0, 37.6, 2, "49% C 2p, 32% H 1s"], [14.1, 59.8, 2, "35% F 2p, 25% C 2p"], [14.5, 61.1, 2, "42% F 2p, 28% C 2p"], [14.5, 92.3, 2, "100% F 2p"], [14.6, 74.3, 4, "70% F 2p"], [14.8, 37.5, 2, "51% C 2p, 30% H 1s"], [15.2, 87.7, 6, "98% F 2p"], [15.6, 76.4, 6, "81% F 2p"], [16.1, 57.7, 2, "44% F 2p, 30% C 2p"], [16.2, 69.1, 2, "64% F 2p"], [16.7, 48.2, 2, "41% C 2p, 34% F 2p"], [17.5, 62.7, 6, "58% F 2p, 23% W 5d"], [17.7, 70.5, 2, "67% F 2p"], [18.3, 78.4, 2, "74% F 2p"], [18.6, 46.6, 2, "32% C 2p, 21% O 2p"], [20.9, 47.4, 2, "27% O 2p, 22% C 2s"], [23.5, 36.3, 2, "48% C 2s, 31% H 1s"], [25.8, 43.7, 2, "53% C 2s"], [32.2, 73.9, 2, "65% O 2s"], [36.4, 108.0, 8, "91% F 2s"], [37.1, 102.8, 2, "83% F 2s"], [54.2, 50.3, 6, "96% W 5p", "DFT's"], [90.0, 37.5, 2, "97% W 5s", "DFT's"], [281.0, 435.5, 6, "99% C 1s", "DFT's"], [525.1, 793.7, 2, "100% O 1s", "DFT's"], [674.2, 1012.9, 10, "100% F 1s", "DFT's"]], "BEB_cross_section_Å²": {"15 eV": 0.445, "20 eV": 3.66, "30 eV": 9.8, "50 eV": 16.0, "70 eV": 18.3, "100 eV": 19.1, "200 eV": 16.8, "500 eV": 10.7, "1000 eV": 6.74}, "its_peak": {"eV": 100, "Å²": 19.1}, "BEB_rate_coefficient_for_Maxwellian_electrons_m³_per_s": {"kT = 2 eV": 9e-17, "kT = 3 eV": 1.3e-15, "kT = 5 eV": 1.3e-14, "kT = 10 eV": 9.3e-14}, "agreement": "Its first level, at 12.46 eV, is 4% above ωB97M-V's vertical ionisation energy. Its peak is 20% above that on Hartree–Fock's levels, and its rate at kT = 3 eV is 38% above theirs."}, "in_ωB97M-V": {"dipole_moment_D": 5.33, "mean_polarisability_Å³": 13.5}, "atoms_in_ωB97X-D3(BJ)_Å": "W 0.000 0.000 0.000; F 0.798 -0.229 -1.650; F 1.548 0.826 0.606; F -0.599 1.694 -0.462; F -0.836 0.300 1.636; F -1.569 -0.682 -0.709; C 2.219 -2.428 2.128; C 0.746 -2.485 1.760; C 0.250 -3.866 1.366; O 0.530 -1.596 0.651; H 2.524 -1.396 2.359; H 2.402 -3.053 3.015; H 2.838 -2.804 1.300; H 0.129 -2.073 2.578; H -0.810 -3.833 1.076; H 0.357 -4.553 2.220; H 0.838 -4.260 0.523", "run_times": ["ωB97X-D3(BJ) relaxations of a neutral species, with its vibrations, and its single points in four functionals and with spin–orbit coupling, and its ions at that structure, its Hartree–Fock orbitals and its dipole in small fields, in PySCF (17 atoms): 1,262 s on 16 vCPUs (AMD EPYC).", "ωB97X-D3(BJ) single points of a neutral and its cation, with the neutral's Hartree–Fock orbitals and G0W0 levels, in PySCF (17 atoms): 273 s on 16 vCPUs (AMD EPYC)."]}